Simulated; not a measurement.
{"formula": "Mg5InGa4", "space_group": "P4/mmm", "property": "optical response and colour of a metal", "method": {"name": "r²SCAN", "program": "dft", "known_error": "In our tests on 21 metals, its reflectance near 633 nm missed the measured one by 4 percentage points in the median, but by 19 to 28 in copper, TiN and AuAl₂, and in an earlier test by 38 in VN."}, "notes": ["The spectrum is that of independent particles, without local fields or spin–orbit coupling. The free electrons' damping isn't calculated, but taken as 0.1 eV. The transitions between bands are smeared by 0.1 eV, and their lifetimes, which would smooth peaks and dips, are left out.", "A reflectance is a flat surface's at normal incidence, and the colour is that of its mirror reflection in daylight. They and ε are means over polarisations. The film is free-standing and has that mean ε, and the sunlight is AM1.5G. The sphere is far smaller than the wavelength, and a value for a range is a mean over photon energy. The dip is the lowest clear local minimum from 390 to 750 nm, and its place is only rough.", "The lowest plasmon is taken as the first energy at which ε₁ rises through zero with an ε₂ under 2, or under 5 if that zero is sharp. The strongest peak of energy loss can lie far higher. Over 8 eV ε₁ often grazes zero, so the plasmon can be many eV wide, and another zero could have counted. Its energy hasn't been tested against measurement."], "caution": "The crystal's structure or ground state is in some doubt; see the notes after the results.", "values": {"unscreened_plasma_energy_of_free_electrons_eV": 9.53, "least_unscreened_plasma_energy_over_polarisations_eV": 9.26, "polarisation_of_plasmon_and_onset": "none, as they are those of the mean ε", "lowest_plasmon_eV": 12.7, "interband_onset_eV": null, "reflectance_percent": {"450 nm": 71, "550 nm": 70, "633 nm": 94, "650 nm": 95}, "permittivity_at_633_nm": {"ε1": -22, "ε2": 3.2}, "dip_in_reflectance": {"wavelength_nm": 520, "reflectance_percent": 45}, "interband_ε2": {"0.5 eV": 100, "0.75 eV": 42, "1 eV": 14, "1.25 eV": 6.3, "1.5 eV": 3.8, "2 eV": 2.0, "3 eV": 15, "5 eV": 1.5}, "plasmonic_quality_−ε1/ε2_at_633_nm": 6.9, "colour_CIELAB": {"L*": 88, "a*": 23, "b*": 3, "C*": 23}, "sunlight_absorbed_by_an_opaque_piece_percent": 13, "daylight_through_a_10_nm_film_percent": 42, "width_of_hyperbolic_range_eV": 0.0, "absorption_of_a_small_sphere_in_water_um2_per_um3": {"400 to 700 nm": 11, "700 to 1350 nm": 0.42}, "mean_interband_ε2_from_800_to_2500_nm": 26}, "structure": {"cell": {"a": 3.329, "c": 17.6}, "sites": [["Mg", "1a", 0, 0, 0], ["Mg", "2g", 0, 0, 0.1898], ["Mg", "2g", 0, 0, 0.3815], ["In", "1d", 0.5, 0.5, 0.5], ["Ga", "2h", 0.5, 0.5, 0.0947], ["Ga", "2h", 0.5, 0.5, 0.2857]], "relaxed_in": "r²SCAN", "starting_structure": "a calculated one from the Alexandria database"}, "ground_state": {"method": "r²SCAN", "program": "dft", "energy_above_hull_meV_per_atom": 52, "magnetic_order": "none"}, "notes_on_the_results": {"notes": ["The free electrons' plasma energy is 9.53 eV (9.7 across c and 9.3 along c). The mean ε₁ first rises through zero at 2.40 eV, but with an ε₂ of 13 that is too damped to count as a plasmon. The lowest zero that is sharp, or has little loss, is the plasmon at 12.70 eV.", "Up to 8 eV, the mean ε₂ of the transitions between bands has a local peak of 25 at 2.7 eV. It is already over 1 at 0.3 eV, the lowest energy that is looked at, so no onset is given. A clear window, in which it stays under 1 just above the plasmon, is looked for only where the plasmon lies under 5 eV.", "Between 0.5 and 5 eV, a small sphere of it in water absorbs with its most prominent peak at 2.28 eV, where its cross-section for each volume is 39 μm² per μm³ and ε is −4.0 + 5.1i for the polarisation that absorbs most. By 5 eV that cross-section has risen further, to 63. The sphere's plasmon needs ε₁ near −3.5 and a small ε₂.", "From 2.35 eV to 2.47 eV, ε₁ is negative for one polarisation and positive for another. But to count as hyperbolic it has to be larger in size than ε₂ in both, and no such range is 0.05 eV wide. Within that stretch it comes nearest at 2.38 eV, where ε is −1.4 + 11i across c and 1.3 + 13i along c.", "The remaining notes are on the crystal's structure and ground state.", "Started from a learned potential's guess instead, DFT relaxes the crystal into another form, with space group P4/mmm and 19.33 Å³ per atom, which is 10 meV per atom lower, and which the energy above the hull doesn't count."]}, "run_times": {"this_property": ["r²SCAN single point with independent-particle optics (10 atoms, 324 k-points, 162-point k-mesh for the optics, 119 bands, k·p interpolation between the k-points): 2.1 min on 4 vCPUs (AMD EPYC)."]}}